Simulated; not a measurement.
{"film": "amorphous InGaZnO₄ (cooled at 270 K/ps)", "defect": "one H in an oxygen vacancy", "series": "Single H atoms in oxygen vacancies in amorphous InGaZnO₄ (cooled at 270 K/ps), from site to site", "method": "Plane-wave PAW DFT in our DFT code, at the one k-point (¼, ¼, ¼) and at the film's own fixed lattice. r²SCAN found the structures, with the middle of a smooth cutoff at 330 eV in the searches and then at 540 eV. HSE06, DD-PBE0 and HISS are single points at those structures, at 510 eV. DD-PBE0 has 1/ε∞ = 0.279 of exact exchange, by the film's calculated ε∞, and HISS is a double range-separated hybrid. An even number of electrons was relaxed without spin, and then tested for a lower magnetic state in r²SCAN, but in the hybrids only at saddles with a narrow gap. \"HSE06, relaxed\" is no single point, but has each structure converged again in HSE06. At each charge DFT relaxed starting structures about the site, and for a full shell that stayed there a learned potential proposed more. The lowest form at the site was taken, which needn't be the lowest in the cell. Where hops were searched, it then settled, step by step, into any lower minimum that it reaches with its electrons kept, either over less than 0.2 eV or, if that minimum is no hop away, by a way no higher than its lowest hop. Values are for the settled form unless they say otherwise. Only forms with the H on metal were searched, and a hydroxyl beside trapped electrons may lie lower. Further electrons count as the defect's if a metal within 4.2 Å of the H has a good share of them, so their trap may be a new bond beside it. Some starts at −1 moved metals or an O by 1 to 3 Å to make room for one, and how fast such a form arises is unknown. The learned potential followed up only the first round of those starts, and only where that gave a new or lower form. A formation energy has the Fermi level at the conduction edge, counts O from ½O₂ and H from ½H₂ at rest, and has Kumagai and Oba's correction for a charge's images. A level (q/q′) is the Fermi level at which those charges tie. Levels are counted from the same method's conduction edge in the perfect cell, with its atoms at rest, so a negative one is in the gap and a positive one in the band. That edge is at Γ, from a 2×2×2 mesh. Electrons that spread over more than a quarter of the atoms are the band's, and give no value. Atoms' shares and charges, lengths and harmonic wavenumbers are r²SCAN's. A free energy adds the ideal gas and three modes for each atom that comes or goes, and no other change in the film's vibrations or edges. To see whether the glass itself had relaxed, each full shell's form was undone, with any missing O put back in the best of up to 25 holes. A form one hop away wasn't, and may include such a gain. It's the end of one of the lowest few hops, and others may end lower. In, Ga and Zn count as bonded to O within 2.65, 2.35 and 2.5 Å, and to H within 2.45, 2.2 and 2.25. A bond to O is broken or made if it passes that by 0.15 Å on both sides. Coordinates are in Å from the O, the vacant site, the H or the middle of two H.", "film's_making": "The film is modelled by 8 cubic, periodic and stoichiometric cells of 168 atoms, with no surface and no hydrogen of their own. A learned potential cooled each from a melt, at 270 K/ps from 1,900 to 700 K, at no pressure. r²SCAN relaxed the cells to zero pressure, though a cube keeps a shear stress of about 1 GPa, and aged them: it put a vacancy (neutral, and +2) or a proton at each O, or a hydride beside each metal atom, relaxed, undid that and relaxed again, and kept any form that was over 0.04 eV lower with no O–O or metal–metal bond. A wider search can still find lower ones. A sputtered or ALD film isn't made so, and its structure may differ.", "known_errors": "At 34 sites r²SCAN's search was repeated with twice the effort and another seed. Of their 60 forms, 49 kept their energy within 0.05 eV. Seven came out lower, by up to 0.4 eV (about 30% of r²SCAN's gap), and four higher, by up to 0.75. Forms in five compositions were relaxed again in cells eight times as large, in r²SCAN at the lower cutoff and with no new search. Some bare vacancies then gave their electrons to the band, and fell by 0.4 to 1.5 eV (30% of r²SCAN's gap or more), so the small cell can hold forms that a film wouldn't. They were all three neutral ones whose filled level lay within 0.3 eV of the conduction edge, three of 13 from there to 0.7, and seven of nine at +1 within 0.6, but none of 13 deeper forms. With electrons kept at the defect, 39 levels moved by 0.05 eV (root mean square; 4% of that gap), and 81 formation energies by 0.06, but 20 others, in which more than five atoms move over 0.5 Å, by 0.18 (15%). At the same structures, 16 r²SCAN levels differed in VASP by 0.04 eV, and 40 formation energies by 0.07 (root mean squares; 3 and 5% of the gap). From each method's conduction edge, 29 levels lay on average 0.57 eV higher in r²SCAN than in the RPA with G₀W₀'s edge, and 0.40 higher in HSE06 (19 and 14% of G₀W₀'s gap). DD-PBE0's and HISS's differed from the RPA's by 2 and 5% of it (root mean squares), though their gaps are 17% wider. Those tests were made before starts that rearrange the film were added at −1. With about twice the starts, that form's energy then stayed within 0.05 eV at 11 of 16 sites, fell at two, by up to 0.7 eV (about half of r²SCAN's gap), and rose at three, by up to 0.5. In cells eight times as large, 20 forms with two electrons trapped beside one H were relaxed again too. Five of the nine whose filled level lay over r²SCAN's conduction edge or within 0.3 eV of it gave them to the band, but none of 11 deeper ones. With their electrons kept, their levels moved by 0.05 eV (root mean square; 3% of r²SCAN's gap). ", "lab_check": "We found no measured thermodynamic level or formation energy of this defect in an amorphous film, so those and their trends with composition are unchecked. In crystalline ZnO, r²SCAN makes H on an O site a shallow donor, as is observed. Five of hydrogen's harmonic wavenumbers in crystalline ZnO and In₂O₃ were 5.3% from measured ones in r²SCAN (root mean square, with the stretches' anharmonicity taken out), which just misses our bar of 5%. This defect's two were 8% low and 5% high. HSE06's gap of amorphous InGaZnO₄ is 21% under measured ones, and DD-PBE0's and HISS's are 8 to 9% over.", "cell": {"atoms": "In24 Ga24 Zn24 O96", "side_Å": 12.87, "film's_density_g/cm³": 5.75}, "site": "cell 4, site 121 (InGaZn), an O that was chosen at random, apart from its cell's others, but its defect then led to a lower form of the cell, in which it needn't be a typical one", "that_O_in_the_perfect_film": {"its_metals_(and_how_many_O_each_has)": "Ga at 1.82 Å (5 O), Zn at 1.93 Å (4 O), In at 2.11 Å (6 O)", "Bader_charge_e": -1.29, "electron's_potential_energy_over_the_mean_at_O_eV": 0.49, "atoms_within_3.5_Å_xyz": "O 0.00 0.00 0.00; Ga -0.13 -0.69 1.68; Zn -0.44 1.82 0.49; In -0.83 -0.15 -1.93; O 0.22 1.35 2.34; O 0.66 1.29 -2.31; O 0.38 -2.68 0.98; O -1.94 -0.88 2.02; O 0.12 -2.03 -2.30; Zn 2.39 1.25 -1.48; O 2.53 -1.35 -1.30; O -2.38 -1.65 -1.29; O -2.47 1.83 0.88; Ga 1.91 -2.56 -0.06; Ga -2.79 -1.67 0.55; O 2.12 2.53 -0.07; O 0.82 -1.25 3.16"}, "cell's_gap_eV": {"r²SCAN": 1.45, "HSE06": 2.57, "DD-PBE0": 3.55, "HISS": 3.5, "HSE06, relaxed": 2.62}, "calculated_static_permittivity_in_the_correction": 12.3, "charges": [{"charge": "+1", "starting_structures": "26", "hydrogen_is": "H on metal", "hydrogen": [{"nearest_O_Å": 2.543, "its_metals": "Zn at 1.80 Å (3 O), Ga at 1.84 Å (4 O), In at 2.13 Å (5 O)", "Bader_charge_e": -0.49}], "from_the_chosen_site_Å": 0.25, "film's_change": {"furthest_move": "O by 0.28 Å", "bonds_broken": "1 Zn–O"}, "atoms_within_3.5_Å_xyz": "H 0.00 0.00 0.00; Zn -0.25 1.73 0.42; Ga 0.11 -0.72 1.69; In -0.67 -0.19 -2.02; O 0.56 1.18 2.18; O 0.84 1.25 -2.19; O 0.52 -2.50 0.83; O -1.70 -0.86 1.96; O -2.21 1.78 0.85; O -2.14 -1.65 -1.28; O 0.33 -2.02 -2.30; Ga -2.59 -1.71 0.54; O 2.74 -1.36 -1.26; Zn 2.68 1.30 -1.54; Ga 2.17 -2.60 -0.03; O -2.42 1.09 -2.15; O 2.36 2.49 -0.07", "H's_wavenumbers_cm⁻¹": [1205, 1077, 668], "formation_energy_eV": {"r²SCAN": 3.06, "HSE06": 3.1, "DD-PBE0": 3.55, "HISS": 3.75, "HSE06, relaxed": 3.12}, "of_which_the_images'_correction_in_r²SCAN_eV": 0.12, "a_lower_form_one_hop_away": {"hop": "from H on metal to a hydroxyl", "barrier_in_r²SCAN_eV": 1.19, "formation_energy_eV": {"r²SCAN": 2.9, "HSE06": 2.92, "DD-PBE0": 3.4, "HISS": 3.76, "HSE06, relaxed": 2.95}}, "to_add_for_a_free_energy_eV": {"for its H, against 0.05 bar of H₂": {"100 °C": 0.3, "250 °C": 0.42}, "note": "Those two gases can't be in equilibrium together. In H₂, water sets a far lower potential for O, which wasn't calculated."}}, {"charge": "0", "starting_structures": "11, of which 5 gave electrons to the conduction band and 2 trapped their charge elsewhere in the film", "hydrogen_is": "H on metal", "hydrogen": [{"nearest_O_Å": 2.39, "its_metals": "Zn at 1.69 Å (4 O), In at 1.94 Å (5 O)", "Bader_charge_e": -0.45}], "trapped_electrons": {"of_the_highest_filled_level": "Zn with 3 O has 25% (and gains 0.34 e), In with 4 O has 15% (and gains 0.33 e)", "closest_of_those_metals": "Zn–In at 2.82 Å, against 2.78 in the perfect film"}, "from_the_chosen_site_Å": 0.9, "film's_change": {"furthest_move": "O by 3.00 Å", "move_over_0.5_Å": "7 O, 4 Zn, 1 In and 1 Ga", "bonds_broken": "1 In–O, 1 Ga–O and 7 Zn–O", "bonds_made": "2 Ga–O and 6 Zn–O"}, "trapped_electrons'_Kohn–Sham_level_eV": {"HSE06": -1.26, "DD-PBE0": -2.17, "HISS": -1.89, "HSE06, relaxed": -1.21}, "formation_energy_eV": {"r²SCAN": 4.77, "HSE06": 4.68, "DD-PBE0": 4.72, "HISS": 5.03, "HSE06, relaxed": 4.66}}, {"charge": "−1", "starting_structures": "71, of which 39 gave electrons to the conduction band and 5 trapped their charge elsewhere in the film", "hydrogen_is": "H on metal", "hydrogen": [{"nearest_O_Å": 2.388, "its_metals": "Zn at 1.66 Å (4 O), In at 1.93 Å (5 O)", "Bader_charge_e": -0.44}], "trapped_electrons": {"of_the_highest_filled_level": "Zn with 3 O has 22% (and gains 0.54 e), In with 4 O has 16% (and gains 0.55 e)", "closest_of_those_metals": "Zn–In at 2.58 Å, against 2.78 in the perfect film"}, "from_the_chosen_site_Å": 0.92, "film's_change": {"furthest_move": "O by 3.02 Å", "move_over_0.5_Å": "7 O, 1 In, 4 Zn and 1 Ga", "bonds_broken": "1 In–O, 1 Ga–O and 6 Zn–O", "bonds_made": "2 Ga–O and 5 Zn–O"}, "atoms_within_3.5_Å_xyz": "H 0.00 0.00 0.00; Zn -0.17 1.64 -0.24; In 0.05 -0.43 -1.88; Ga 0.96 -1.17 1.75; O -0.86 -0.98 2.00; O 2.29 -0.74 0.56; O 1.37 1.23 -1.72; O -1.67 1.75 1.02; O -1.46 -1.88 -1.18; Ga -1.84 -1.84 0.67; O -1.72 1.05 -1.93; Zn 2.90 0.83 -0.43; O 1.04 -2.22 -2.19; O -3.29 -0.74 0.89", "H's_wavenumbers_cm⁻¹": [1398, 1215, 770], "trapped_electrons'_Kohn–Sham_level_eV": {"HSE06": -0.79, "DD-PBE0": -1.64, "HISS": -1.27, "HSE06, relaxed": -0.85}, "of_which_the_images'_correction_in_r²SCAN_eV": 0.06, "to_add_for_a_free_energy_eV": {"note": "Those two gases can't be in equilibrium together. In H₂, water sets a far lower potential for O, which wasn't calculated."}}], "stable_charge_at_the_conduction_edge,_before_any_hop": {"r²SCAN": "+1", "HSE06": "+1", "DD-PBE0": "+1", "HISS": "+1", "HSE06, relaxed": "+1"}, "those_methods_agree_on_it": true, "notes": ["Adding this defect and undoing it lowered the cell by 0.09 eV in r²SCAN, so the search began again from the lower cell, in which the chosen O may have moved, and all values are counted from that.", "At charge −1, in r²SCAN, the highest filled level lies over the conduction edge or within 0.3 eV of it, so in a larger cell the band may take its electrons.", "At charge −1, the film doesn't go back once the defect is undone, but in r²SCAN stays 0.43 eV over where it began."], "note_on_the_runs": "A run of rough relaxations has up to four, with the time of all and the steps of the longest.", "run_times": ["rough r²SCAN relaxations of a search, in our DFT code, 40 runs (168 atoms): 47 to 756 s each on 8 vCPUs (AMD EPYC, Intel Xeon).", "relaxations with a learned potential, and not DFT, 4 runs (168 atoms): 3 to 9 s each on one shared H100.", "rough r²SCAN relaxations of a search, in our DFT code, 58 runs (168 atoms): 96 to 2,459 s each on 4 vCPUs (AMD EPYC, Intel Xeon).", "r²SCAN relaxation and single point, in our DFT code, 5 runs (168 atoms): 207 to 475 s each on 8 vCPUs (AMD EPYC, Intel Xeon).", "single points in HSE06, DD-PBE0, HISS, with the search for lower states, in our DFT code, 2 runs (168 atoms): 43 to 62 s each on one H200.", "HSE06 relaxation and single point, in our DFT code, 2 runs (168 atoms): 24 to 25 s each on one H200.", "r²SCAN force constants by finite differences, in our DFT code, 3 runs (168 atoms): 205 to 431 s each on 8 vCPUs (AMD EPYC, Intel Xeon).", "single points in HSE06, DD-PBE0, HISS, with the search for lower states, in our DFT code, 2 runs (168 atoms): 70 to 188 s each on one H100.", "HSE06 relaxation and single point, in our DFT code, 2 runs (168 atoms): 33 to 63 s each on one H100.", "the molecule O₂ in each method, in our DFT code (2 atoms): 69 s on one H200.", "the molecule H₂ in each method, in our DFT code (2 atoms): 52 s on one H200.", "single points in r²SCAN, HSE06, DD-PBE0, HISS, with the search for lower states, in our DFT code (168 atoms): 138 s on one H200.", "single points in HSE06, with the search for lower states, in our DFT code (168 atoms): 43 s on one H200.", "r²SCAN relaxation and single point, in our DFT code (168 atoms): 19 s on one H200."]}